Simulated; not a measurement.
{"formula": "GeNb2O6", "space_group": "R3", "property": "Pockels effect", "method": {"name": "r²SCAN perturbation theory for χ⁽²⁾, the Raman tensors, the Born charges and the vibrations at Γ, in a clamped cell at 0 K and at low optical frequency", "program": "The DFT code, with our own scripts for combining those by Veithen, Gonze and Ghosez's formula", "known_error": "In our tests on ten bulk crystals with gaps over 1.5 eV in r²SCAN, a main entry was typically 16% from the measured one and 0.6 to 1.3 times it, but three or four times off against films of AlN and GaN, and other entries were rougher."}, "notes": ["r is in Voigt's notation, with x along a and z along c. Symmetry gives the entries that aren't listed, and all change sign in the inverted crystal.", "Each largest value is over all polarisations of the light and directions of the field. The field's sense, which isn't given, is the one that makes r positive, and its parts' signs follow that.", "A field E changes the refractive index n by −n³rE/2.", "The remaining notes are on the crystal's structure and ground state.", "The gap in r²SCAN is typically 20 to 30% too narrow, by our tests."], "caution": "The crystal's structure or ground state is in some doubt; see the notes after the results.", "values": {"largest_r_pm_per_V": 9.65, "largest_n3r_pm_per_V": 116, "largest_n3r_over_the_permittivity_along_the_field_pm_per_V": 2.37, "of_the_largest_r": {"light_polarised": "at θ = 64° from z and φ = 25° from x", "field": "at θ = 88° from z and φ = −148° from x", "electrons_part_pm_per_V": 0.8, "ions_part_pm_per_V": 8.85, "clamped_permittivity_along_the_field": 53.8, "vibrations_that_give_most": [{"frequency_cm-1": 65, "part_pm_per_V": 3.01, "kinetic_energy": "93% on Ge"}, {"frequency_cm-1": 131, "part_pm_per_V": 2.32, "kinetic_energy": "46% on Ge, 34% on O and 20% on Nb"}]}, "of_the_largest_n3r_over_the_permittivity": {"light_polarised": "at θ = 58° from z and φ = 26° from x", "field": "at θ = 39° from z and φ = −149° from x", "refractive_index": 2.284, "r_pm_per_V": 6.41, "electrons_part_pm_per_V": 0.35, "ions_part_pm_per_V": 6.06, "clamped_permittivity_along_the_field": 32.2, "vibrations_that_give_most": [{"frequency_cm-1": 65, "part_pm_per_V": 2.05, "kinetic_energy": "93% on Ge"}, {"frequency_cm-1": 131, "part_pm_per_V": 1.36, "kinetic_energy": "46% on Ge, 34% on O and 20% on Nb"}]}, "r_pm_per_V": {"r22": 7.28, "r51": -4.68, "r33": 2.26, "r11": -0.96, "r41": 0.53, "r13": -0.21}, "electrons_parts_pm_per_V": {"r22": 0.6, "r51": -0.42, "r33": 0.33, "r11": 0.0, "r41": 0.0, "r13": -0.4}, "ions_parts_pm_per_V": {"r22": 6.68, "r51": -4.26, "r33": 1.92, "r11": -0.96, "r41": 0.53, "r13": 0.19}, "refractive_indices_for_light_polarised": {"across c": 2.294, "along c": 2.258}}, "structure": {"cell": {"a": 10.488, "c": 11.602}, "sites": [["Ge", "3a", 0, 0, 0], ["Ge", "3a", 0, 0, 0.2357], ["Ge", "3a", 0, 0, 0.5684], ["Nb", "9b", 0.0031, 0.657, 0.8131], ["Nb", "9b", 0.017, 0.3392, 0.1092], ["O", "9b", 0.0214, 0.5107, 0.428], ["O", "9b", 0.0514, 0.6772, 0.9641], ["O", "9b", 0.0508, 0.3797, 0.9576], ["O", "9b", 0.0836, 0.1675, 0.113], ["O", "9b", 0.1814, 0.3651, 0.4883], ["O", "9b", 0.194, 0.0979, 0.4863]], "relaxed_in": "r²SCAN", "starting_structure": "a guess, made by putting other elements into another crystal's structure, and relaxing or resizing it with learned potentials"}, "ground_state": {"method": "r²SCAN", "program": "dft", "energy_above_hull_meV_per_atom": 72, "magnetic_order": "none"}, "notes_on_the_results": {"notes": ["The electrons' response keeps r²SCAN's own gap, which is about 2.3 eV on its k-mesh, though a mesh can miss the band edges. The cell is clamped, as above its acoustic resonances, so the part that a piezoelectric strain adds is left out.", "The product n³r is largest for about the same light and field as r.", "The remaining notes are on the crystal's structure and ground state.", "Another structure of this formula, one built by analogy with a form of SnNb₂O₆, in space group Cc, lies 55 meV per atom below the crystal."]}, "run_times": {"this_property": ["r²SCAN DFPT Raman tensors and χ⁽²⁾ with their ground state (27 atoms, 4×4×4 k-mesh, further k-points of its own for the field's response): 2.2 min on 16 vCPUs (Intel Xeon).", "r²SCAN DFPT Γ-point phonons, permittivity and Born charges with their ground state (27 atoms, 54 k-points, further k-points of its own for the field's response): 3.1 min on 16 vCPUs (Intel Xeon).", "Together these used 86 vCPU-minutes."]}}